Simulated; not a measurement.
{"formula": "SmScO3", "space_group": "Pnma", "property": "the elastic constants, and the bulk, shear and Young's moduli", "method": {"name": "small strains, starting from the crystal as relaxed in revTPSS", "program": "VASP 6.6.1", "run_in": "revTPSS", "as_run": ["VASP strained the relaxed crystal, in revTPSS."], "in_general": "The cell is strained slightly along each independent direction, its atoms are relaxed, and the elastic constants are read from the stresses, in the ground state's own method and magnetic order. The moduli are Hill's means for a dense polycrystal at 0 K. They say how a perfect crystal gives at first, and nothing of when it yields or breaks. Our DFT code, VASP or ABINIT gives the forces and stresses, and our own scripts fit the constants to them. Outside our DFT code they also relax the atoms, and they correct VASP's stress for its cutoff.", "caveats": ["Our PAW files hold the 4f electrons of Sm in the core, as those of a trivalent ion, so its 4f moments and levels are left out unless a method treats that shell by name."]}, "notes": ["VASP strained the relaxed crystal, in revTPSS."], "values": {"bulk_modulus_in_GPa": 171, "shear_modulus_in_GPa": 86, "Young's_modulus_in_GPa": 220}, "structure": {"cell": {"a": 5.782, "b": 7.974, "c": 5.522}, "sites": [["Sm", "4c", 0.06, 0.25, 0.4825], ["Sc", "4a", 0, 0, 0], ["O", "4c", 0.4548, 0.25, 0.6162], ["O", "8d", 0.1975, 0.5611, 0.6955]], "relaxed_in": "revTPSS", "starting_structure": "a measured one from the Crystallography Open Database"}, "notes_on_the_results": {"notes": ["Elastic constants in GPa (atoms relaxed under strains of about 1%, x along a and y in the plane of a and b): C₁₁ = 299, C₁₂ = 116, C₁₃ = 129, C₂₂ = 251, C₂₃ = 112, C₃₃ = 282, C₄₄ = 84.5, C₅₅ = 84.0, C₆₆ = 104.", "A polycrystal, by Hill's mean: bulk modulus 171 GPa, shear modulus 85.6 GPa, Young's modulus 220 GPa, Poisson's ratio 0.29."]}, "run_times": {"this_calculation": ["The learned potential PET-OMat, finite-difference Hessian to precondition DFT's relaxation, 7 runs (20 atoms): 10 to 19 s each on 4 vCPUs (Intel Xeon), summing to 1.9 min.", "VASP, revTPSS relaxation in a fixed cell for the elastic constants, 7 runs (20 atoms, 72 k-points): from 3.7 min (2 steps) to 11 min (3 steps) on 16 vCPUs, summing to 52 min.", "Together these used 14 vCPU-hours."]}}